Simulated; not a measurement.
{"material": "amorphous Hf₀.₈Nb₀.₂O₂.₁ on GaN", "family": "amorphous insulators on GaN and silicon carbide", "design": {"channel": "GaN", "host": "Hf", "guest": "Nb", "share": 0.2, "nitrogen": 0}, "what": "one periodic stack of amorphous Hf₀.₈Nb₀.₂O₂.₁ and GaN(0001), with two interfaces", "formula": "Ga120Hf24Nb6H18N120O72", "method": "Quenched from the melt with the learned potential PET-MAD, and partly relaxed in r²SCAN with the channel's inner planes held. The barriers use this stack's line-up, HSE06 edges for the channel, and dielectric-dependent PBE0 edges for the vibrating glass. The channel is two mirrored halves, whose backs are capped with hydrogen and face each other across a gap.", "check_against_measurements": {"summary": "Barriers for holes were compared with 18 photoemission values from three groups, mostly of simple oxides on GaN. A change of insulator within one group's values was 0.63 eV off, against 1.03 eV for predicting no change, but among the metal oxides alone it was hardly better than predicting no change. Barriers for electrons failed the same check (1.6 eV off, no better than no change), and oxynitrides, the interface's own dipole and the other properties are unchecked.", "properties": {"barrier for holes": {"bar": "missed, with an error in a change of 0.63 eV, where 0.5 was allowed and predicting no change gives 1.03", "least_change_taken_as_resolved": "0.65 eV"}}, "failed": {"barrier for electrons": "an error in a change of 1.63 eV, against a bar of 0.50 and 1.60 for predicting no change"}}, "known_limit": "Against 12 measured cases on GaN and SiC, ten of this method's conduction edges were within about 0.8 eV, as often high as low. MgO's was about 3 eV too low, and that of an oxide of Al and Ti 1.5 eV too high. So a change in the barrier for electrons between insulators was no better than predicting none.", "caveats": ["By our own rule, a cell is partly crystallised if its cations' strongest Bragg peak is over half a perfect crystal's. Glassy ones have 0.15 to 0.4 of it, and some lie between.", "The hybrid's gaps of these glasses can miss those of real films by about 2 eV either way. Silica's is 9.9 eV against a measured 8.9 (Afanas'ev and Stesmans, 2000), and MgO's barriers on GaN are 2.3 eV for holes and 0.1 for electrons, against a measured 1.2 and 2.8 (Supardan and colleagues, 2019)."], "against_photoemission": "This very pair wasn't compared. In the check's HfO₂ on GaN, the barrier for holes is 0.31 eV above the median of 2 series of measurements (whose values span 1.3 eV). This design may miss by another amount.", "quench_ps": 13.8, "partly_crystallised": false, "strongest_bragg_peak_of_the_cations": 0.297, "barriers_ev": {"electrons": 1.532, "holes": 0.862}, "r2scan_gap_at_one_k_point_ev": 2.328, "largest_force_left_ev_angstrom": 0.089, "structure_from_learned_potential": {"lattice_angstrom": [[9.567, 5.524, 0.0], [-9.567, 5.524, 0.0], [0.0, 0.0, 44.105]], "sites_fractional": [["Ga", 0.9982, 0.4944, 0.6371], ["Ga", 0.1645, 0.8316, 0.6362], ["Ga", 0.9996, 0.9975, 0.6354], ["Ga", 0.1645, 0.3295, 0.6338], ["Ga", 0.33, 0.6613, 0.6379], ["Ga", 0.3406, 0.1683, 0.6383], ["Ga", 0.5028, 0.5027, 0.6366], ["Ga", 0.6681, 0.8317, 0.6354], ["Ga", 0.4995, 0.9985, 0.6351], ["Ga", 0.6679, 0.3361, 0.6372], ["Ga", 0.8378, 0.6669, 0.6379], ["Ga", 0.8339, 0.1647, 0.6343], ["N", 0.1646, 0.6639, 0.6228], ["N", 0.3334, 0.9991, 0.6221], ["N", 0.1713, 0.1637, 0.6224], ["N", 0.3343, 0.4976, 0.6213], ["N", 0.4983, 0.8298, 0.6223], ["N", 0.5014, 0.3352, 0.6223], ["N", 0.6708, 0.6666, 0.6224], ["N", 0.8325, 0.9977, 0.6206], ["N", 0.6662, 0.1679, 0.6223], ["N", 0.834, 0.5, 0.6221], ["N", 0.9996, 0.8304, 0.621], ["N", 0.9986, 0.3307, 0.6204], ["Ga", 0.1664, 0.6661, 0.578], ["Ga", 0.3329, 0.0001, 0.5776], ["Ga", 0.1678, 0.166, 0.5776], ["Ga", 0.334, 0.5002, 0.5773], ["Ga", 0.4994, 0.8323, 0.5776], ["Ga", 0.5, 0.3335, 0.5778], ["Ga", 0.6677, 0.6664, 0.5777], ["Ga", 0.8333, 0.9995, 0.5768], ["Ga", 0.6666, 0.1675, 0.5774], ["Ga", 0.8335, 0.5003, 0.5779], ["Ga", 0.9996, 0.8323, 0.5773], ["Ga", 0.9998, 0.3335, 0.5767], ["N", 0.0, 0.5, 0.5628], ["N", 0.1667, 0.8333, 0.5628], ["N", 0.0, 0.0, 0.5628], ["N", 0.1667, 0.3333, 0.5628], ["N", 0.3333, 0.6667, 0.5628], ["N", 0.3333, 0.1667, 0.5628], ["N", 0.5, 0.5, 0.5628], ["N", 0.6667, 0.8333, 0.5628], ["N", 0.5, 0.0, 0.5628], ["N", 0.6667, 0.3333, 0.5628], ["N", 0.8333, 0.6667, 0.5628], ["N", 0.8333, 0.1667, 0.5628], ["Ga", 0.0, 0.5, 0.5184], ["Ga", 0.1667, 0.8333, 0.5184], ["Ga", 0.0, 0.0, 0.5184], ["Ga", 0.1667, 0.3333, 0.5184], ["Ga", 0.3333, 0.6667, 0.5184], ["Ga", 0.3333, 0.1667, 0.5184], ["Ga", 0.5, 0.5, 0.5184], ["Ga", 0.6667, 0.8333, 0.5184], ["Ga", 0.5, 0.0, 0.5184], ["Ga", 0.6667, 0.3333, 0.5184], ["Ga", 0.8333, 0.6667, 0.5184], ["Ga", 0.8333, 0.1667, 0.5184], ["N", 0.1667, 0.6667, 0.5039], ["N", 0.3333, 1.0, 0.5039], ["N", 0.1667, 0.1667, 0.5039], ["N", 0.3333, 0.5, 0.5039], ["N", 0.5, 0.8333, 0.5039], ["N", 0.5, 0.3333, 0.5039], ["N", 0.6667, 0.6667, 0.5039], ["N", 0.8333, 1.0, 0.5039], ["N", 0.6667, 0.1667, 0.5039], ["N", 0.8333, 0.5, 0.5039], ["N", 0.0, 0.8333, 0.5039], ["N", 1.0, 0.3333, 0.5039], ["Ga", 0.1667, 0.6667, 0.4595], ["Ga", 0.3333, 1.0, 0.4595], ["Ga", 0.1667, 0.1667, 0.4595], ["Ga", 0.3333, 0.5, 0.4595], ["Ga", 0.5, 0.8333, 0.4595], ["Ga", 0.5, 0.3333, 0.4595], ["Ga", 0.6667, 0.6667, 0.4595], ["Ga", 0.8333, 1.0, 0.4595], ["Ga", 0.6667, 0.1667, 0.4595], ["Ga", 0.8333, 0.5, 0.4595], ["Ga", 0.0, 0.8333, 0.4595], ["Ga", 1.0, 0.3333, 0.4595], ["N", 0.0, 0.5, 0.445], ["N", 0.1667, 0.8333, 0.445], ["N", 0.0, 0.0, 0.445], ["N", 0.1667, 0.3333, 0.445], ["N", 0.3333, 0.6667, 0.445], ["N", 0.3333, 0.1667, 0.445], ["N", 0.5, 0.5, 0.445], ["N", 0.6667, 0.8333, 0.445], ["N", 0.5, 0.0, 0.445], ["N", 0.6667, 0.3333, 0.445], ["N", 0.8333, 0.6667, 0.445], ["N", 0.8333, 0.1667, 0.445], ["Ga", 0.0, 0.5, 0.4006], ["Ga", 0.1667, 0.8333, 0.4006], ["Ga", 0.0, 0.0, 0.4006], ["Ga", 0.1667, 0.3333, 0.4006], ["Ga", 0.3333, 0.6667, 0.4006], ["Ga", 0.3333, 0.1667, 0.4006], ["Ga", 0.5, 0.5, 0.4006], ["Ga", 0.6667, 0.8333, 0.4006], ["Ga", 0.5, 0.0, 0.4006], ["Ga", 0.6667, 0.3333, 0.4006], ["Ga", 0.8333, 0.6667, 0.4006], ["Ga", 0.8333, 0.1667, 0.4006], ["N", 0.1667, 0.6667, 0.3861], ["N", 0.3333, 1.0, 0.3861], ["N", 0.1667, 0.1667, 0.3861], ["N", 0.3333, 0.5, 0.3861], ["N", 0.5, 0.8333, 0.3861], ["N", 0.5, 0.3333, 0.3861], ["N", 0.6667, 0.6667, 0.3861], ["N", 0.8333, 1.0, 0.3861], ["N", 0.6667, 0.1667, 0.3861], ["N", 0.8333, 0.5, 0.3861], ["N", 0.0, 0.8333, 0.3861], ["N", 1.0, 0.3333, 0.3861], ["H", 0.3333, 1.0, 0.363], ["H", 0.1667, 0.1667, 0.363], ["H", 0.3333, 0.5, 0.363], ["H", 0.5, 0.8333, 0.363], ["H", 0.6667, 0.6667, 0.363], ["H", 0.6667, 0.1667, 0.363], ["H", 0.8333, 0.5, 0.363], ["H", 0.0, 0.8333, 0.363], ["H", 1.0, 0.3333, 0.363], ["Ga", 0.9992, 0.503, 0.9995], ["Ga", 0.1683, 0.836, 0.0008], ["Ga", 0.9995, 0.0002, 0.0073], ["Ga", 0.1663, 0.3346, 0.9999], ["Ga", 0.3305, 0.6674, 0.0005], ["Ga", 0.335, 0.1658, 0.0007], ["Ga", 0.4943, 0.4938, 0.9988], ["Ga", 0.6635, 0.8304, 0.9986], ["Ga", 0.4983, 0.0011, 0.9999], ["Ga", 0.6685, 0.3362, 0.9985], ["Ga", 0.8299, 0.6653, 0.9994], ["Ga", 0.8359, 0.1724, 0.9979], ["N", 0.1646, 0.668, 0.0145], ["N", 0.3342, 0.0016, 0.0158], ["N", 0.1671, 0.1674, 0.0149], ["N", 0.3319, 0.4993, 0.0147], ["N", 0.4997, 0.8354, 0.0143], ["N", 0.5012, 0.3336, 0.0141], ["N", 0.662, 0.6629, 0.0138], ["N", 0.8311, 0.001, 0.0129], ["N", 0.6678, 0.168, 0.0136], ["N", 0.8331, 0.5008, 0.0147], ["N", 0.9981, 0.8323, 0.0147], ["N", 0.0006, 0.3356, 0.0143], ["Ga", 0.1663, 0.6663, 0.0588], ["Ga", 0.3341, 0.0003, 0.0593], ["Ga", 0.1685, 0.1686, 0.0597], ["Ga", 0.3338, 0.5002, 0.0587], ["Ga", 0.4999, 0.8338, 0.0585], ["Ga", 0.5012, 0.3342, 0.0585], ["Ga", 0.6657, 0.6657, 0.0582], ["Ga", 0.8309, 0.0003, 0.059], ["Ga", 0.6668, 0.1673, 0.0581], ["Ga", 0.8332, 0.4996, 0.0586], ["Ga", 0.9997, 0.8312, 0.0596], ["Ga", 1.0, 0.3338, 0.0584], ["N", 0.0, 0.5, 0.0734], ["N", 0.1667, 0.8333, 0.0734], ["N", 0.0, 0.0, 0.0734], ["N", 0.1667, 0.3333, 0.0734], ["N", 0.3333, 0.6667, 0.0734], ["N", 0.3333, 0.1667, 0.0734], ["N", 0.5, 0.5, 0.0734], ["N", 0.6667, 0.8333, 0.0734], ["N", 0.5, 0.0, 0.0734], ["N", 0.6667, 0.3333, 0.0734], ["N", 0.8333, 0.6667, 0.0734], ["N", 0.8333, 0.1667, 0.0734], ["Ga", 0.0, 0.5, 0.1178], ["Ga", 0.1667, 0.8333, 0.1178], ["Ga", 0.0, 0.0, 0.1178], ["Ga", 0.1667, 0.3333, 0.1178], ["Ga", 0.3333, 0.6667, 0.1178], ["Ga", 0.3333, 0.1667, 0.1178], ["Ga", 0.5, 0.5, 0.1178], ["Ga", 0.6667, 0.8333, 0.1178], ["Ga", 0.5, 0.0, 0.1178], ["Ga", 0.6667, 0.3333, 0.1178], ["Ga", 0.8333, 0.6667, 0.1178], ["Ga", 0.8333, 0.1667, 0.1178], ["N", 0.1667, 0.6667, 0.1323], ["N", 0.3333, 1.0, 0.1323], ["N", 0.1667, 0.1667, 0.1323], ["N", 0.3333, 0.5, 0.1323], ["N", 0.5, 0.8333, 0.1323], ["N", 0.5, 0.3333, 0.1323], ["N", 0.6667, 0.6667, 0.1323], ["N", 0.8333, 1.0, 0.1323], ["N", 0.6667, 0.1667, 0.1323], ["N", 0.8333, 0.5, 0.1323], ["N", 0.0, 0.8333, 0.1323], ["N", 1.0, 0.3333, 0.1323], ["Ga", 0.1667, 0.6667, 0.1767], ["Ga", 0.3333, 1.0, 0.1767], ["Ga", 0.1667, 0.1667, 0.1767], ["Ga", 0.3333, 0.5, 0.1767], ["Ga", 0.5, 0.8333, 0.1767], ["Ga", 0.5, 0.3333, 0.1767], ["Ga", 0.6667, 0.6667, 0.1767], ["Ga", 0.8333, 1.0, 0.1767], ["Ga", 0.6667, 0.1667, 0.1767], ["Ga", 0.8333, 0.5, 0.1767], ["Ga", 0.0, 0.8333, 0.1767], ["Ga", 1.0, 0.3333, 0.1767], ["N", 0.0, 0.5, 0.1912], ["N", 0.1667, 0.8333, 0.1912], ["N", 0.0, 0.0, 0.1912], ["N", 0.1667, 0.3333, 0.1912], ["N", 0.3333, 0.6667, 0.1912], ["N", 0.3333, 0.1667, 0.1912], ["N", 0.5, 0.5, 0.1912], ["N", 0.6667, 0.8333, 0.1912], ["N", 0.5, 0.0, 0.1912], ["N", 0.6667, 0.3333, 0.1912], ["N", 0.8333, 0.6667, 0.1912], ["N", 0.8333, 0.1667, 0.1912], ["Ga", 0.0, 0.5, 0.2355], ["Ga", 0.1667, 0.8333, 0.2355], ["Ga", 0.0, 0.0, 0.2355], ["Ga", 0.1667, 0.3333, 0.2355], ["Ga", 0.3333, 0.6667, 0.2355], ["Ga", 0.3333, 0.1667, 0.2355], ["Ga", 0.5, 0.5, 0.2355], ["Ga", 0.6667, 0.8333, 0.2355], ["Ga", 0.5, 0.0, 0.2355], ["Ga", 0.6667, 0.3333, 0.2355], ["Ga", 0.8333, 0.6667, 0.2355], ["Ga", 0.8333, 0.1667, 0.2355], ["N", 0.1667, 0.6667, 0.2501], ["N", 0.3333, 1.0, 0.2501], ["N", 0.1667, 0.1667, 0.2501], ["N", 0.3333, 0.5, 0.2501], ["N", 0.5, 0.8333, 0.2501], ["N", 0.5, 0.3333, 0.2501], ["N", 0.6667, 0.6667, 0.2501], ["N", 0.8333, 1.0, 0.2501], ["N", 0.6667, 0.1667, 0.2501], ["N", 0.8333, 0.5, 0.2501], ["N", 0.0, 0.8333, 0.2501], ["N", 1.0, 0.3333, 0.2501], ["H", 0.3333, 1.0, 0.2732], ["H", 0.1667, 0.1667, 0.2732], ["H", 0.3333, 0.5, 0.2732], ["H", 0.5, 0.8333, 0.2732], ["H", 0.6667, 0.6667, 0.2732], ["H", 0.6667, 0.1667, 0.2732], ["H", 0.8333, 0.5, 0.2732], ["H", 0.0, 0.8333, 0.2732], ["H", 1.0, 0.3333, 0.2732], ["O", 0.9573, 0.6268, 0.8934], ["Hf", 0.6597, 0.994, 0.6997], ["O", 0.5672, 0.9421, 0.8398], ["O", 0.3914, 0.3176, 0.8856], ["O", 0.5062, 0.5178, 0.6791], ["O", 0.8751, 0.0974, 0.8478], ["Hf", 0.8404, 0.9956, 0.7584], ["Hf", 0.1964, 0.2015, 0.7527], ["O", 0.4689, 0.1342, 0.7355], ["O", 0.6468, 0.8045, 0.9578], ["O", 0.8561, 0.6693, 0.6808], ["O", 0.1073, 0.3763, 0.838], ["O", 0.3911, 0.1721, 0.68], ["O", 0.7824, 0.1272, 0.7337], ["O", 0.3118, 0.6231, 0.6782], ["O", 0.6895, 0.5123, 0.8371], ["O", 0.8413, 0.3444, 0.9106], ["Nb", 0.3216, 0.9915, 0.9312], ["O", 0.6937, 0.4974, 0.8951], ["Hf", 0.0342, 0.1855, 0.8196], ["O", 0.1558, 0.3184, 0.9582], ["Hf", 0.2662, 0.5122, 0.8082], ["O", 0.4263, 0.1086, 0.8319], ["O", 0.6826, 0.347, 0.9564], ["O", 0.1655, 0.8539, 0.6782], ["O", 0.6319, 0.8631, 0.7362], ["O", 0.0064, 0.1161, 0.7301], ["Hf", 0.3298, 0.9893, 0.7046], ["O", 0.0271, 0.046, 0.785], ["O", 0.3331, 0.6608, 0.9592], ["O", 0.1771, 0.0024, 0.7274], ["O", 0.201, 0.3257, 0.7885], ["Hf", 0.149, 0.7109, 0.871], ["O", 0.2928, 0.1257, 0.7818], ["O", 0.1405, 0.3023, 0.9031], ["O", 0.2651, 0.6414, 0.8469], ["O", 0.4517, 0.6193, 0.7322], ["Hf", 0.6453, 0.6888, 0.7128], ["O", 0.5026, 0.9959, 0.6783], ["O", 0.2372, 0.8694, 0.7881], ["O", 0.7087, 0.3389, 0.7357], ["Hf", 0.0015, 0.8577, 0.7054], ["Hf", 0.2904, 0.2801, 0.9285], ["O", 0.1744, 0.371, 0.7317], ["Nb", 0.8151, 0.2955, 0.7682], ["Hf", 0.3103, 0.1127, 0.8659], ["O", 0.7495, 0.8887, 0.7972], ["Hf", 0.7167, 0.113, 0.8594], ["O", 0.4983, 0.9114, 0.781], ["O", 0.3807, 0.4752, 0.8399], ["O", 0.9943, 0.5024, 0.9572], ["O", 0.4651, 0.6646, 0.7948], ["Hf", 0.6623, 0.1719, 0.9307], ["O", 0.4943, 0.025, 0.9579], ["Hf", 0.3193, 0.4735, 0.7], ["O", 0.8942, 0.1869, 0.7857], ["O", 0.3568, 0.8374, 0.7271], ["O", 0.8364, 0.6586, 0.9586], ["O", 0.2301, 0.6269, 0.7742], ["O", 0.1951, 0.875, 0.9606], ["O", 0.1736, 0.8971, 0.8518], ["O", 0.1355, 0.5357, 0.9001], ["O", 0.2206, 0.0747, 0.9097], ["O", 0.2812, 0.8532, 0.9031], ["O", 0.8438, 0.1963, 0.9562], ["O", 0.9726, 0.7735, 0.7951], ["O", 0.9636, 0.452, 0.6777], ["Hf", 0.8567, 0.5, 0.708], ["O", 0.631, 0.7195, 0.8526], ["O", 0.3783, 0.3239, 0.7273], ["O", 0.9833, 0.9738, 0.6758], ["O", 0.3321, 0.1707, 0.9593], ["O", 0.6933, 0.0577, 0.9008], ["Nb", 0.5389, 0.3148, 0.714], ["O", 0.6442, 0.205, 0.788], ["Hf", 0.4373, 0.0653, 0.7883], ["Nb", 0.8247, 0.4973, 0.8588], ["O", 0.4342, 0.5754, 0.8971], ["O", 0.9946, 0.6758, 0.7334], ["O", 0.9126, 0.4678, 0.7866], ["O", 0.1635, 0.1223, 0.8397], ["O", 0.1483, 0.322, 0.6755], ["Hf", 0.0542, 0.6724, 0.7763], ["O", 0.995, 0.6014, 0.8385], ["O", 0.8261, 0.1416, 0.6764], ["O", 0.9496, 0.4001, 0.7328], ["O", 0.6599, 0.5196, 0.7242], ["Hf", 0.5481, 0.5131, 0.8665], ["O", 0.4549, 0.4725, 0.9557], ["O", 0.8363, 0.8278, 0.7323], ["O", 0.6625, 0.8307, 0.6784], ["Hf", 0.9896, 0.2736, 0.7076], ["Nb", 0.4142, 0.7576, 0.7557], ["Hf", 0.832, 0.5221, 0.9308], ["O", 0.4866, 0.133, 0.9057], ["Hf", 0.4817, 0.6541, 0.9392], ["O", 0.6712, 0.3606, 0.6794], ["Nb", 0.5965, 0.8069, 0.8215], ["Hf", 0.0176, 0.3639, 0.9308], ["O", 0.769, 0.3121, 0.8513], ["Hf", 0.2398, 0.4696, 0.8747], ["Hf", 0.1305, 0.9525, 0.8084]]}, "structure_after_r2scan": {"lattice_angstrom": [[9.567, 5.524, 0.0], [-9.567, 5.524, 0.0], [0.0, 0.0, 44.105]], "sites_fractional": [["Ga", 0.9987, 0.4948, 0.6368], ["Ga", 0.1658, 0.8326, 0.6361], ["Ga", 0.0006, 0.9984, 0.6352], ["Ga", 0.1658, 0.3303, 0.634], ["Ga", 0.3308, 0.6618, 0.6378], ["Ga", 0.3415, 0.1689, 0.638], ["Ga", 0.5036, 0.5033, 0.6364], ["Ga", 0.6688, 0.8326, 0.6354], ["Ga", 0.5009, 0.9995, 0.6351], ["Ga", 0.6686, 0.3369, 0.6369], ["Ga", 0.8384, 0.6678, 0.6376], ["Ga", 0.835, 0.1655, 0.6344], ["N", 0.1655, 0.6646, 0.6227], ["N", 0.3349, 0.0001, 0.622], ["N", 0.1723, 0.1647, 0.6223], ["N", 0.3351, 0.4983, 0.6212], ["N", 0.4992, 0.8306, 0.6223], ["N", 0.5025, 0.336, 0.6221], ["N", 0.6715, 0.6677, 0.6223], ["N", 0.8333, 0.9985, 0.6206], ["N", 0.6675, 0.1689, 0.6222], ["N", 0.8347, 0.5009, 0.6219], ["N", 0.0008, 0.8312, 0.6209], ["N", 0.9998, 0.3311, 0.6204], ["Ga", 0.1665, 0.6663, 0.5781], ["Ga", 0.3331, 0.0002, 0.5776], ["Ga", 0.168, 0.1662, 0.5777], ["Ga", 0.334, 0.5002, 0.5774], ["Ga", 0.4994, 0.8324, 0.5777], ["Ga", 0.5001, 0.3337, 0.5778], ["Ga", 0.6678, 0.6667, 0.5777], ["Ga", 0.8334, 0.9996, 0.5769], ["Ga", 0.6668, 0.1676, 0.5775], ["Ga", 0.8336, 0.5006, 0.5778], ["Ga", 0.9997, 0.8324, 0.5773], ["Ga", 1.0, 0.3335, 0.5768], ["N", 0.0, 0.5, 0.5628], ["N", 0.1667, 0.8333, 0.5628], ["N", 0.0, 0.0, 0.5628], ["N", 0.1667, 0.3333, 0.5628], ["N", 0.3333, 0.6667, 0.5628], ["N", 0.3333, 0.1667, 0.5628], ["N", 0.5, 0.5, 0.5628], ["N", 0.6667, 0.8333, 0.5628], ["N", 0.5, 0.0, 0.5628], ["N", 0.6667, 0.3333, 0.5628], ["N", 0.8333, 0.6667, 0.5628], ["N", 0.8333, 0.1667, 0.5628], ["Ga", 0.0, 0.5, 0.5184], ["Ga", 0.1667, 0.8333, 0.5184], ["Ga", 0.0, 0.0, 0.5184], ["Ga", 0.1667, 0.3333, 0.5184], ["Ga", 0.3333, 0.6667, 0.5184], ["Ga", 0.3333, 0.1667, 0.5184], ["Ga", 0.5, 0.5, 0.5184], ["Ga", 0.6667, 0.8333, 0.5184], ["Ga", 0.5, 0.0, 0.5184], ["Ga", 0.6667, 0.3333, 0.5184], ["Ga", 0.8333, 0.6667, 0.5184], ["Ga", 0.8333, 0.1667, 0.5184], ["N", 0.1667, 0.6667, 0.5039], ["N", 0.3333, 1.0, 0.5039], ["N", 0.1667, 0.1667, 0.5039], ["N", 0.3333, 0.5, 0.5039], ["N", 0.5, 0.8333, 0.5039], ["N", 0.5, 0.3333, 0.5039], ["N", 0.6667, 0.6667, 0.5039], ["N", 0.8333, 1.0, 0.5039], ["N", 0.6667, 0.1667, 0.5039], ["N", 0.8333, 0.5, 0.5039], ["N", 0.0, 0.8333, 0.5039], ["N", 1.0, 0.3333, 0.5039], ["Ga", 0.1667, 0.6667, 0.4595], ["Ga", 0.3333, 1.0, 0.4595], ["Ga", 0.1667, 0.1667, 0.4595], ["Ga", 0.3333, 0.5, 0.4595], ["Ga", 0.5, 0.8333, 0.4595], ["Ga", 0.5, 0.3333, 0.4595], ["Ga", 0.6667, 0.6667, 0.4595], ["Ga", 0.8333, 1.0, 0.4595], ["Ga", 0.6667, 0.1667, 0.4595], ["Ga", 0.8333, 0.5, 0.4595], ["Ga", 0.0, 0.8333, 0.4595], ["Ga", 1.0, 0.3333, 0.4595], ["N", 0.0, 0.5, 0.445], ["N", 0.1667, 0.8333, 0.445], ["N", 0.0, 0.0, 0.445], ["N", 0.1667, 0.3333, 0.445], ["N", 0.3333, 0.6667, 0.445], ["N", 0.3333, 0.1667, 0.445], ["N", 0.5, 0.5, 0.445], ["N", 0.6667, 0.8333, 0.445], ["N", 0.5, 0.0, 0.445], ["N", 0.6667, 0.3333, 0.445], ["N", 0.8333, 0.6667, 0.445], ["N", 0.8333, 0.1667, 0.445], ["Ga", 0.0, 0.5, 0.4006], ["Ga", 0.1667, 0.8333, 0.4006], ["Ga", 0.0, 0.0, 0.4006], ["Ga", 0.1667, 0.3333, 0.4006], ["Ga", 0.3333, 0.6667, 0.4006], ["Ga", 0.3333, 0.1667, 0.4006], ["Ga", 0.5, 0.5, 0.4006], ["Ga", 0.6667, 0.8333, 0.4006], ["Ga", 0.5, 0.0, 0.4006], ["Ga", 0.6667, 0.3333, 0.4006], ["Ga", 0.8333, 0.6667, 0.4006], ["Ga", 0.8333, 0.1667, 0.4006], ["N", 0.1667, 0.6667, 0.3861], ["N", 0.3333, 1.0, 0.3861], ["N", 0.1667, 0.1667, 0.3861], ["N", 0.3333, 0.5, 0.3861], ["N", 0.5, 0.8333, 0.3861], ["N", 0.5, 0.3333, 0.3861], ["N", 0.6667, 0.6667, 0.3861], ["N", 0.8333, 1.0, 0.3861], ["N", 0.6667, 0.1667, 0.3861], ["N", 0.8333, 0.5, 0.3861], ["N", 0.0, 0.8333, 0.3861], ["N", 1.0, 0.3333, 0.3861], ["H", 0.3333, 1.0, 0.363], ["H", 0.1667, 0.1667, 0.363], ["H", 0.3333, 0.5, 0.363], ["H", 0.5, 0.8333, 0.363], ["H", 0.6667, 0.6667, 0.363], ["H", 0.6667, 0.1667, 0.363], ["H", 0.8333, 0.5, 0.363], ["H", 0.0, 0.8333, 0.363], ["H", 1.0, 0.3333, 0.363], ["Ga", 0.9987, 0.5034, 0.9996], ["Ga", 0.1678, 0.8363, 0.001], ["Ga", 0.9992, 0.0007, 0.0068], ["Ga", 0.1654, 0.3351, 0.9995], ["Ga", 0.3301, 0.6674, 0.0003], ["Ga", 0.3342, 0.1665, 0.0004], ["Ga", 0.4937, 0.4942, 0.9988], ["Ga", 0.6626, 0.8305, 0.9986], ["Ga", 0.4979, 0.0018, 0.9998], ["Ga", 0.6679, 0.3362, 0.9988], ["Ga", 0.829, 0.6666, 0.0002], ["Ga", 0.835, 0.1733, 0.9973], ["N", 0.1647, 0.6684, 0.0146], ["N", 0.3341, 0.0026, 0.0157], ["N", 0.1667, 0.1683, 0.0147], ["N", 0.3312, 0.4994, 0.0147], ["N", 0.499, 0.836, 0.0142], ["N", 0.5005, 0.3337, 0.0141], ["N", 0.6607, 0.6633, 0.0142], ["N", 0.8309, 0.0019, 0.0128], ["N", 0.6674, 0.1683, 0.0136], ["N", 0.8326, 0.5013, 0.0149], ["N", 0.9984, 0.8336, 0.015], ["N", 0.9998, 0.3359, 0.0141], ["Ga", 0.1663, 0.6663, 0.0587], ["Ga", 0.3342, 0.0006, 0.0592], ["Ga", 0.1685, 0.1687, 0.0595], ["Ga", 0.3335, 0.5001, 0.0586], ["Ga", 0.4997, 0.8339, 0.0584], ["Ga", 0.5011, 0.3342, 0.0584], ["Ga", 0.6652, 0.6656, 0.0583], ["Ga", 0.8307, 0.0004, 0.0587], ["Ga", 0.6667, 0.1672, 0.058], ["Ga", 0.8332, 0.4996, 0.0586], ["Ga", 0.9997, 0.8316, 0.0596], ["Ga", 0.9999, 0.3338, 0.0583], ["N", 0.0, 0.5, 0.0734], ["N", 0.1667, 0.8333, 0.0734], ["N", 0.0, 0.0, 0.0734], ["N", 0.1667, 0.3333, 0.0734], ["N", 0.3333, 0.6667, 0.0734], ["N", 0.3333, 0.1667, 0.0734], ["N", 0.5, 0.5, 0.0734], ["N", 0.6667, 0.8333, 0.0734], ["N", 0.5, 0.0, 0.0734], ["N", 0.6667, 0.3333, 0.0734], ["N", 0.8333, 0.6667, 0.0734], ["N", 0.8333, 0.1667, 0.0734], ["Ga", 0.0, 0.5, 0.1178], ["Ga", 0.1667, 0.8333, 0.1178], ["Ga", 0.0, 0.0, 0.1178], ["Ga", 0.1667, 0.3333, 0.1178], ["Ga", 0.3333, 0.6667, 0.1178], ["Ga", 0.3333, 0.1667, 0.1178], ["Ga", 0.5, 0.5, 0.1178], ["Ga", 0.6667, 0.8333, 0.1178], ["Ga", 0.5, 0.0, 0.1178], ["Ga", 0.6667, 0.3333, 0.1178], ["Ga", 0.8333, 0.6667, 0.1178], ["Ga", 0.8333, 0.1667, 0.1178], ["N", 0.1667, 0.6667, 0.1323], ["N", 0.3333, 1.0, 0.1323], ["N", 0.1667, 0.1667, 0.1323], ["N", 0.3333, 0.5, 0.1323], ["N", 0.5, 0.8333, 0.1323], ["N", 0.5, 0.3333, 0.1323], ["N", 0.6667, 0.6667, 0.1323], ["N", 0.8333, 1.0, 0.1323], ["N", 0.6667, 0.1667, 0.1323], ["N", 0.8333, 0.5, 0.1323], ["N", 0.0, 0.8333, 0.1323], ["N", 1.0, 0.3333, 0.1323], ["Ga", 0.1667, 0.6667, 0.1767], ["Ga", 0.3333, 1.0, 0.1767], ["Ga", 0.1667, 0.1667, 0.1767], ["Ga", 0.3333, 0.5, 0.1767], ["Ga", 0.5, 0.8333, 0.1767], ["Ga", 0.5, 0.3333, 0.1767], ["Ga", 0.6667, 0.6667, 0.1767], ["Ga", 0.8333, 1.0, 0.1767], ["Ga", 0.6667, 0.1667, 0.1767], ["Ga", 0.8333, 0.5, 0.1767], ["Ga", 0.0, 0.8333, 0.1767], ["Ga", 1.0, 0.3333, 0.1767], ["N", 0.0, 0.5, 0.1912], ["N", 0.1667, 0.8333, 0.1912], ["N", 0.0, 0.0, 0.1912], ["N", 0.1667, 0.3333, 0.1912], ["N", 0.3333, 0.6667, 0.1912], ["N", 0.3333, 0.1667, 0.1912], ["N", 0.5, 0.5, 0.1912], ["N", 0.6667, 0.8333, 0.1912], ["N", 0.5, 0.0, 0.1912], ["N", 0.6667, 0.3333, 0.1912], ["N", 0.8333, 0.6667, 0.1912], ["N", 0.8333, 0.1667, 0.1912], ["Ga", 0.0, 0.5, 0.2355], ["Ga", 0.1667, 0.8333, 0.2355], ["Ga", 0.0, 0.0, 0.2355], ["Ga", 0.1667, 0.3333, 0.2355], ["Ga", 0.3333, 0.6667, 0.2355], ["Ga", 0.3333, 0.1667, 0.2355], ["Ga", 0.5, 0.5, 0.2355], ["Ga", 0.6667, 0.8333, 0.2355], ["Ga", 0.5, 0.0, 0.2355], ["Ga", 0.6667, 0.3333, 0.2355], ["Ga", 0.8333, 0.6667, 0.2355], ["Ga", 0.8333, 0.1667, 0.2355], ["N", 0.1667, 0.6667, 0.2501], ["N", 0.3333, 1.0, 0.2501], ["N", 0.1667, 0.1667, 0.2501], ["N", 0.3333, 0.5, 0.2501], ["N", 0.5, 0.8333, 0.2501], ["N", 0.5, 0.3333, 0.2501], ["N", 0.6667, 0.6667, 0.2501], ["N", 0.8333, 1.0, 0.2501], ["N", 0.6667, 0.1667, 0.2501], ["N", 0.8333, 0.5, 0.2501], ["N", 0.0, 0.8333, 0.2501], ["N", 1.0, 0.3333, 0.2501], ["H", 0.3333, 1.0, 0.2732], ["H", 0.1667, 0.1667, 0.2732], ["H", 0.3333, 0.5, 0.2732], ["H", 0.5, 0.8333, 0.2732], ["H", 0.6667, 0.6667, 0.2732], ["H", 0.6667, 0.1667, 0.2732], ["H", 0.8333, 0.5, 0.2732], ["H", 0.0, 0.8333, 0.2732], ["H", 1.0, 0.3333, 0.2732], ["O", 0.9526, 0.6271, 0.896], ["Hf", 0.6623, 0.9976, 0.6999], ["O", 0.5719, 0.9206, 0.8402], ["O", 0.3835, 0.3097, 0.8849], ["O", 0.5088, 0.5194, 0.6788], ["O", 0.8827, 0.0855, 0.8485], ["Hf", 0.843, 0.9977, 0.7584], ["Hf", 0.1992, 0.2036, 0.7525], ["O", 0.472, 0.1374, 0.7349], ["O", 0.6445, 0.8041, 0.958], ["O", 0.854, 0.672, 0.6804], ["O", 0.1106, 0.3717, 0.8381], ["O", 0.3929, 0.1734, 0.6795], ["O", 0.7849, 0.1321, 0.7341], ["O", 0.3143, 0.6253, 0.678], ["O", 0.675, 0.4749, 0.8401], ["O", 0.8379, 0.3507, 0.9093], ["Nb", 0.3173, 0.9927, 0.9317], ["O", 0.6863, 0.4906, 0.8979], ["Hf", 0.0376, 0.1829, 0.8195], ["O", 0.1511, 0.3175, 0.9579], ["Hf", 0.2664, 0.5133, 0.8079], ["O", 0.4171, 0.0943, 0.8313], ["O", 0.6823, 0.3469, 0.957], ["O", 0.1685, 0.8561, 0.6779], ["O", 0.6371, 0.8672, 0.7363], ["O", 0.0083, 0.1192, 0.7301], ["Hf", 0.3322, 0.9918, 0.7043], ["O", 0.0304, 0.045, 0.7843], ["O", 0.3314, 0.6575, 0.9591], ["O", 0.1795, 0.0048, 0.7269], ["O", 0.2035, 0.3273, 0.7883], ["Hf", 0.1353, 0.7041, 0.8715], ["O", 0.2974, 0.1302, 0.7809], ["O", 0.1369, 0.3044, 0.9027], ["O", 0.2526, 0.6367, 0.8466], ["O", 0.4578, 0.6237, 0.7317], ["Hf", 0.651, 0.6919, 0.7123], ["O", 0.5066, 0.9994, 0.678], ["O", 0.2414, 0.8723, 0.7854], ["O", 0.7117, 0.3421, 0.7356], ["Hf", 0.0042, 0.8603, 0.705], ["Hf", 0.2838, 0.2758, 0.9271], ["O", 0.1767, 0.3754, 0.7316], ["Nb", 0.818, 0.2974, 0.7683], ["Hf", 0.3027, 0.098, 0.8656], ["O", 0.756, 0.8812, 0.7966], ["Hf", 0.7203, 0.0943, 0.8595], ["O", 0.506, 0.9209, 0.7799], ["O", 0.386, 0.4868, 0.8401], ["O", 0.9921, 0.5026, 0.9575], ["O", 0.468, 0.6657, 0.7944], ["Hf", 0.658, 0.1735, 0.9301], ["O", 0.4934, 0.0266, 0.9579], ["Hf", 0.3233, 0.4777, 0.7003], ["O", 0.893, 0.1843, 0.7865], ["O", 0.3636, 0.8412, 0.7264], ["O", 0.8342, 0.6655, 0.9596], ["O", 0.2367, 0.6307, 0.7736], ["O", 0.1925, 0.8718, 0.9607], ["O", 0.1622, 0.887, 0.8508], ["O", 0.1339, 0.5375, 0.9007], ["O", 0.2129, 0.073, 0.91], ["O", 0.2745, 0.8608, 0.9018], ["O", 0.8409, 0.1993, 0.9558], ["O", 0.9788, 0.7667, 0.7946], ["O", 0.9636, 0.4526, 0.6772], ["Hf", 0.8578, 0.5011, 0.7075], ["O", 0.65, 0.7087, 0.8532], ["O", 0.3796, 0.3259, 0.7265], ["O", 0.986, 0.977, 0.6755], ["O", 0.3274, 0.1695, 0.959], ["O", 0.6937, 0.0569, 0.9019], ["Nb", 0.5415, 0.3184, 0.7137], ["O", 0.6475, 0.2156, 0.7881], ["Hf", 0.4418, 0.071, 0.787], ["Nb", 0.8127, 0.4687, 0.8634], ["O", 0.4323, 0.5713, 0.8975], ["O", 0.9984, 0.6795, 0.7315], ["O", 0.9273, 0.4701, 0.7863], ["O", 0.1676, 0.1197, 0.8387], ["O", 0.152, 0.325, 0.6755], ["Hf", 0.0624, 0.6735, 0.7735], ["O", 0.976, 0.5775, 0.8422], ["O", 0.8273, 0.1428, 0.6764], ["O", 0.952, 0.4042, 0.7323], ["O", 0.663, 0.5214, 0.724], ["Hf", 0.5464, 0.5027, 0.8674], ["O", 0.4548, 0.4732, 0.9562], ["O", 0.8402, 0.8304, 0.732], ["O", 0.6646, 0.8342, 0.6783], ["Hf", 0.9931, 0.2776, 0.7077], ["Nb", 0.4229, 0.7647, 0.7557], ["Hf", 0.831, 0.5278, 0.9326], ["O", 0.4819, 0.1334, 0.9062], ["Hf", 0.4812, 0.6526, 0.9392], ["O", 0.6723, 0.3623, 0.6789], ["Nb", 0.6083, 0.7911, 0.8221], ["Hf", 0.0157, 0.3659, 0.9302], ["O", 0.7631, 0.2873, 0.8516], ["Hf", 0.2399, 0.474, 0.8743], ["Hf", 0.1335, 0.9494, 0.8071]]}, "definitions": "The barrier for holes is the channel's valence edge less the insulator's, and that for electrons is the insulator's conduction edge less the channel's. By our own rule, the glass's valence edge passes over one filled level for every 20 anions, which in oxides usually puts it 0.2 to 0.7 eV under the highest, and with nitrogen can put it further. Its conduction edge passes over up to as many empty levels that are spread over fewer than ten atoms.", "run_times": ["r²SCAN and HSE06 on the channel's crystal (4 atoms): 11 s on 16 vCPUs (Intel Xeon).", "melt, quench and vibrations of the glass with PET-MAD, 6 runs (93 atoms): 2,270 to 2,633 s each on 4 vCPUs (AMD EPYC).", "r²SCAN relaxation of the glass in the DFT code, 6 runs (93 atoms): 191 to 855 s each on 16 vCPUs (AMD EPYC, Intel Xeon).", "levels of the glass in the DFT code, once with HSE06 and twice with dielectric-dependent PBE0, 6 runs (93 atoms): 351 to 581 s each on 16 vCPUs (AMD EPYC).", "melt and quench of the insulator on the channel with PET-MAD, 10 runs (270 atoms): 647 to 4,005 s each on 16 vCPUs (AMD EPYC, Intel Xeon).", "r²SCAN relaxation of the stack in the DFT code, 10 runs (360 atoms): 388 to 1,574 s each on 16 vCPUs (AMD EPYC, Intel Xeon)."]}